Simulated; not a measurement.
{"formula": "Li2CeMgSe4", "space_group": "P2/m", "property": "effective masses", "method": {"name": "r²SCAN without spin–orbit coupling or phonons, as the bare bands' conductivity masses, averaged over each edge's carriers at 300 K", "program": "The DFT code and BoltzTraP2 26.3.1"}, "notes": ["A carrier's mass is the harmonic mean over directions.", "The distance to the next band is the least at one k-point, among the states within 0.1 eV of the edge.", "Values are capped at 50 mₑ. A heavier mass is only rough, and the interpolation's noise can make it far too light.", "Coordinates of k are in the reciprocal axes of the conventional cell.", "The remaining notes are on the crystal's structure and ground state.", "r²SCAN leaves the 4f electron of trivalent Ce at the Fermi level, which can make an insulator a metal. A partly filled 4f shell has several states in r²SCAN, and a calculation can end in one that is up to 0.1 eV per atom above the lowest."], "caution": "Some of these results are doubtful; see the notes after them.", "structure": {"cell": {"a": 6.824, "b": 4.065, "c": 6.819, "beta": 109.16}, "sites": [["Li", "1a", 0, 0, 0], ["Li", "1f", 0, 0.5, 0.5], ["Ce", "1e", 0.5, 0.5, 0], ["Mg", "1g", 0.5, 0, 0.5], ["Se", "2m", 0.2457, 0, 0.7454], ["Se", "2n", 0.2578, 0.5, 0.2612]], "relaxed_in": "r²SCAN", "starting_structure": "a calculated one from the Alexandria database"}, "values": {"electron_mass_mₑ": 35, "electron_masses_by_direction_mₑ": {"along b": 12, "along [101]": "over 50", "along [10−1]": "over 50"}, "electron_density_of_states_mass_mₑ": 40, "effective_density_of_conduction_states_at_300_K_per_cm3": 6.4e+21, "conduction_bottom_at": "zone-boundary point k = (0.5, 0, −0.5)", "distance_to_the_next_conduction_band_eV": 0.0, "hole_mass_mₑ": 0.94, "hole_masses_by_direction_mₑ": {"at 3° from [101]": 0.52, "at 3° from [10−1]": 1.3, "along b": 2.0}, "hole_density_of_states_mass_mₑ": 2.1, "effective_density_of_valence_states_at_300_K_per_cm3": 7.9e+19, "valence_top_at": "zone-boundary point k = (0, 0.5, 0)", "distance_to_the_next_valence_band_eV": 0.12}, "ground_state": {"method": "r²SCAN", "program": "dft", "energy_above_hull_meV_per_atom": 37, "magnetic_order": "none"}, "notes_on_the_results": {"notes": ["The conduction band comes within 0.02 eV of its bottom at the zone-boundary point k = (0, 0.5, 0) too.", "Electrons, whose edge lies at the zone-boundary point k = (0.5, 0, −0.5): 12.2 mₑ along b, 320 along [101] and 1100 along [10−1], with a harmonic mean of 35.0. Their band comes within 0.02 eV of that edge at the zone-boundary point k = (0, 0.5, 0), where the gap counts as direct. Their density-of-states mass, with all bands and valleys, is 40.4 mₑ. At the edge's own wavevector, the next band lies 0.14 eV higher. Among the states within 0.1 eV of the edge, that vertical distance falls to zero.", "The gap of these bands, 0.91 eV, is well under HSE06's with spin–orbit coupling, 1.56, so their edges may be other states than the real ones, or have other shapes.", "The conduction band may be cerium's 4f, which r²SCAN misplaces.", "The remaining notes are on the crystal's structure and ground state.", "At its size, the gap in r²SCAN is typically 20 to 40% too narrow, by our tests, and can be under half the real one.", "Its Ce comes out tetravalent, with no moment, which is doubtful in a compound without N, O, F or Cl: in our tests Ce was trivalent in all 30 such compounds that had a gap and a measured structure, though most of their formulas ask for that. So the real crystal, if it exists, may have moments on Ce, and then a narrower gap or none, whatever the method's usual error."], "on_the_method": {"known_error": "We have no test on bands as narrow as its electrons', whose masses depend strongly on the functional, and whose real carriers often hop as small polarons."}}, "run_times": {"this_property": ["r²SCAN single point with band energies, 2 runs (8 atoms, 120 k-points): 11 s (bands at 1 k-point) and 18 s (bands at 90 k-points) on 4 vCPUs (Intel Xeon).", "r²SCAN single point with band energies, 4 runs (8 atoms, 120 k-points): from 10 s (bands at 298 k-points) to 17 s (bands at 320 k-points) on 16 vCPUs (Intel Xeon), summing to 49 s.", "BoltzTraP2, band interpolation and Boltzmann transport (8 atoms, 12 bands, 614 irreducible k-points): 10 s on 4 vCPUs (AMD EPYC).", "Together these used 16 vCPU-minutes."]}}